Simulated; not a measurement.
{"subject": "A step of wet etching: the Nb–N bond of NbO(OH)₂–NHNbO(OH)₂, attacked in water by H₂O₂, keeping its O–O bond, with 3 further water molecules", "context": "The cluster is a free molecule that stands for one site of the oxidised surface of a nitride of Nb, with no lattice to hold it. A metal starts with at most four neighbours here, fewer than it has in many solids, and so may react far more easily than its film. Its levels include its uptake of water, which is taken to be fast, so they aren't like for like with a nonmetal's. It can take up only the case's own few waters, which it shares with any second metal, so it may still have too few. The etchant is met in peroxide baths. Clusters and etchants are crossed systematically, so this needn't be a workable etch, and one step's rate isn't a film's etch rate.", "cluster_smiles": "[O]=[Nb]([OH])([OH])[NH:2][Nb:1](=[O])([OH])[OH]", "etchant_smiles": "[OH:3]O", "numbered_atoms": "1 is the centre, 2 leaves it, and 3 or an atom like it attacks. Protons on N, O, S and halogens are free to move, so the names are of the starting forms.", "total_charge": 0, "method": {"search": "A learned potential (OrbMol-v2), with a correction for the solvent that we fitted to DFT, searched at random for the complexes, intermediates and saddles, with protons passing directly or by way of the other molecules. It kept only paths on which the named etchant breaks the named bond, though a water may bind the centre too, and which leave the cluster's other bonds whole. So an attack by another of the molecules, on another bond or on a capping group may be faster. It also left out structures with a further bridge to a metal, which can be much lower. Most of that search ran on a quicker network that we taught to copy the potential, which then refined the lowest. A second search tried more of the waters on each metal, and other ways of sharing them and their protons, at the minima and saddles of the likelier paths, and a third did so again at those that then seemed to decide the barrier. DFT converged those that seemed clearly lower, and ωB97M-V chose among them. B3LYP-D4 binds each of a metal's ligands about 10 kJ/mol more weakly than ωB97M-V. That, and its liking for H₃O⁺, were then allowed for in choosing those forms, the paths and the side wells. All structures are closed shells, so no path by way of radicals, or of the solid's own electrons and holes, was searched.", "structures_and_vibrations": "B3LYP-D4 in PySCF, in a C-PCM continuum of water with SMD's radii (but at least 2 Å for metals), then converged the lowest candidates, followed each saddle downhill to both its ends by relaxations in short steps, and gave the vibrations, by differences of its forces. Its basis is def2-SVP on H to F, and def2-TZVP on heavier atoms without the main groups' f functions, with diffuse functions on N, chalcogens and halogens. Every structure, vibration and energy here is from DFT or beyond. ", "energies": "Final energies are single points by PySCF, in the def2-TZVPD basis with density fitting, in SMD's continuum of water at 25 °C, with SMD18's radii for Br and I and at least 2 Å for each metal. Elements past Kr have def2's scalar-relativistic core potentials, and there is no other relativity, no spin–orbit coupling and no counterpoise correction. The second continuum is C-PCM, with 1.2 times the van der Waals radii (1.32 Å for H, and at least 2.4 Å for metals) and no surface tensions. The values in a vacuum are on the same structures. There most ions with two or more negative charges don't bind their last electrons, which only the basis holds in. CCSD(T) is a composite estimate of its basis limit in a vacuum, with ωB97M-V's solvation energy added: Hartree–Fock in quadruple zeta, MP2's correlation extrapolated from triple and quadruple zeta (both by PySCF), and Psi4's DLPNO-CCSD(T) less its local MP2 in triple zeta, with its normal cut-offs, but for a tight one on pairs and looser ones on triples. The bases are jun-cc-pV(n+d)Z for H, B to F and Al to Cl, cc-pwCVnZ for the d block, and aug-cc-pwCVnZ less its highest diffuse shell for the heavier p block, with core potentials from Cu on. The d block's outer cores and the heavier p block's d shells are correlated, and other cores are frozen. On 14 small reactions of ours, the local approximation was 0.014 eV (0.6% of their mean size) from canonical CCSD(T) on average, and at most 0.04 eV (3%), and bound every complex a little too weakly.", "charges_and_bond_orders": "Charges, Wiberg's bond orders (both in intrinsic atomic orbitals) and frontier levels are ωB97M-V's in SMD. Atoms are numbered by their lines in that point's own structure, and angles are in degrees.", "free_energies": "A free energy adds to each method's energy the zero-point and thermal terms of a rigid rotor and harmonic oscillator, with Grimme's free-rotor entropy for soft modes, at 1 mol/L. Each state is the lowest arrangement that was found for it, with no symmetry number or entropy of conformers, so values are for one bond. Changes of conformer and of hydrogen bonds, the moves of protons away from an intermediate's centre or within the reactants' and products' complexes, and a metal's uptake of water are all taken to be fast.", "barriers_and_rates": "The barrier is the largest rise in free energy along the path, from the separate reactants, their complex, or any intermediate that is reached before that rise's top. B3LYP-D4, with estimated thermal terms, judges which minima off the path are so reached. But where such a minimum seemed deep enough to raise the barrier, and its way in lay within about 30 kJ/mol of that top, ωB97M-V at 25 °C settles it for all methods. Every method's barrier is along the path that is lowest by ωB97M-V, which needn't be its own lowest. Rates are Eyring's, with no tunnelling or recrossing. The continuum is that of pure water at 25 °C at every temperature, which is a rough stand-in for a hot or concentrated bath, and its own entropy is counted in the energy. Bringing molecules together costs a gas's entropy here, so a barrier from the separate reactants probably grows too fast with temperature, by roughly 15 kJ/mol in 100 K, and these rates give no reliable activation energy."}, "known_errors": "These calculations missed their check against measurements, in every method. On 31 measured rates of molecules in water, ωB97M-V's barriers are 13 kJ/mol (17%) off on average, which is over a hundredfold in rate. It orders 49 of 53 clearly different pairs of molecules' rates rightly, but its differences are about as far off as the measured ones are large. Against 19 etch rates of Si, Ge and their compounds, each taken as one site's barrier, it's 27 kJ/mol (30%) off, and orders only 16 of 21 clear pairs rightly, so it doesn't predict selectivities. Its 22 activation energies are 30 kJ/mol (51%) too low on average. No molecule tested an oxidation, fluoride's attack on Si, or any bond of Si or Ge but Si–O, and nothing tested HfO₂, ZrO₂, a low-k film or any III–V compound but AlN. For metals, ωB97M-V's barriers are 15 kJ/mol (29%) too low on average for eight exchanges on dissolved Al and Ga. Against nine etch rates of metals' oxides they are 44 (54%) too low, and order only 8 of 14 clear pairs rightly. In our own tests, three new searches in place of the one, with an earlier and less thorough way of following them up, moved 102 barriers by 4 kJ/mol (6%) on average, 13 of them by over 10, and by at most 26. Converging and vibrating the structures again in a triple-zeta basis on every atom moved 21 smaller cases' barriers by 1.2 kJ/mol (1.4%) on average, and by at most 4. The forces leave out the grid's response. Adding it, on a finer grid, moved 34 structures' free energies by 0.3 kJ/mol on average (0.4% of a typical barrier), and by at most 3.", "separate_reactants": {"about": "The zero of every level is the cluster alone at 1 mol/L, and the etchant together with its waters at 1 mol/L, each in the continuum. Its metal has taken up no more water there, so the other levels include any that it then binds.", "cluster": {"centre": "Nb6", "centre's_charge": 1.85, "centre's_neighbours": [{"atoms": "Nb6–N5", "group": "NH(Nb), which leaves", "length_ang": 2.009, "bond_order": 0.88, "charge": -1.02, "hydrogen_bonds_accepted": 0}, {"atoms": "Nb6–O7", "group": "OH", "length_ang": 1.924, "bond_order": 0.88, "charge": -0.82, "hydrogen_bonds_accepted": 0, "angle_from_the_leaving_atom": 110}, {"atoms": "Nb6–O8", "group": "O", "length_ang": 1.729, "bond_order": 1.83, "charge": -0.71, "hydrogen_bonds_accepted": 0, "angle_from_the_leaving_atom": 107}, {"atoms": "Nb6–O9", "group": "OH", "length_ang": 1.924, "bond_order": 0.88, "charge": -0.82, "hydrogen_bonds_accepted": 0, "angle_from_the_leaving_atom": 109}], "highest_filled_eV": -10.074, "lowest_empty_eV": 0.548}, "etchant_with_its_waters": {"molecules": "H₂O₂ + 3 H₂O", "highest_filled_eV": -10.452}}, "mechanism": "binding first: the metal takes a new group, beside its waters or in place of one, and the bond breaks afterwards", "lowest_path_found": [{"point": "the reactants' complex", "molecules": "Nb₂H₁₁NO₉ + H₂O₂", "free_energy_at_25_C_kJ_per_mol": {"ωB97M-V": -59.8, "PBE0-D3(BJ)": -45.6, "r²SCAN-D4": -60.6, "LC-ωPBE-D3(BJ)": -65.3, "ωB97M-V in C-PCM": -71.5}, "energy_without_thermal_terms_by_ωB97M-V_kJ_per_mol": -147.4, "centre": "Nb6", "centre's_charge": 1.8, "centre's_neighbours": [{"atoms": "Nb6–N5", "group": "NH₂(Nb), which leaves", "length_ang": 2.245, "bond_order": 0.45, "charge": -0.96, "hydrogen_bonds_accepted": 0}, {"atoms": "Nb6–O7", "group": "OH", "length_ang": 1.941, "bond_order": 0.86, "charge": -0.82, "hydrogen_bonds_accepted": 0, "angle_from_the_leaving_atom": 90}, {"atoms": "Nb6–O8", "group": "OH", "length_ang": 1.947, "bond_order": 0.86, "charge": -0.81, "hydrogen_bonds_accepted": 0, "angle_from_the_leaving_atom": 154}, {"atoms": "Nb6–O9", "group": "O", "length_ang": 1.731, "bond_order": 1.87, "charge": -0.67, "hydrogen_bonds_accepted": 0, "angle_from_the_leaving_atom": 98}, {"atoms": "Nb6–O12", "group": "OH₂", "length_ang": 2.226, "bond_order": 0.33, "charge": -0.73, "hydrogen_bonds_accepted": 0, "angle_from_the_leaving_atom": 80}, {"atoms": "Nb6–O13", "group": "OH₂", "length_ang": 2.431, "bond_order": 0.18, "charge": -0.73, "hydrogen_bonds_accepted": 1, "angle_from_the_leaving_atom": 79}]}, {"point": "saddle 1", "what": "Between the two ends of its descents, Nb6–O11 forms.", "unstable_mode_per_cm": "46i", "that_mode_mostly_changes": ["Nb6–O11"], "free_energy_at_25_C_kJ_per_mol": {"ωB97M-V": -66.6, "PBE0-D3(BJ)": -46.1, "r²SCAN-D4": -66.4, "LC-ωPBE-D3(BJ)": -70.6, "ωB97M-V in C-PCM": -93.0}, "energy_without_thermal_terms_by_ωB97M-V_kJ_per_mol": -141.0, "note": "By ωB97M-V, with the thermal terms, it lies under a neighbouring minimum, and so is no barrier from that side.", "centre": "Nb6", "centre's_charge": 1.84, "centre's_neighbours": [{"atoms": "Nb6–N5", "group": "NH₂(Nb), which leaves", "length_ang": 2.253, "bond_order": 0.42, "charge": -0.96, "hydrogen_bonds_accepted": 0}, {"atoms": "Nb6–O7", "group": "OH", "length_ang": 1.969, "bond_order": 0.75, "charge": -0.82, "hydrogen_bonds_accepted": 1, "angle_from_the_leaving_atom": 84}, {"atoms": "Nb6–O8", "group": "OH", "length_ang": 1.954, "bond_order": 0.85, "charge": -0.83, "hydrogen_bonds_accepted": 0, "angle_from_the_leaving_atom": 158}, {"atoms": "Nb6–O9", "group": "O", "length_ang": 1.731, "bond_order": 1.83, "charge": -0.69, "hydrogen_bonds_accepted": 0, "angle_from_the_leaving_atom": 98}, {"atoms": "Nb6–O11", "group": "OH(O)", "length_ang": 3.16, "bond_order": 0.04, "charge": -0.44, "hydrogen_bonds_accepted": 0, "angle_from_the_leaving_atom": 95}, {"atoms": "Nb6–O13", "group": "OH", "length_ang": 2.036, "bond_order": 0.6, "charge": -0.85, "hydrogen_bonds_accepted": 1, "angle_from_the_leaving_atom": 77}]}, {"point": "intermediate 1", "what": "an intermediate with the bond whole, and a new group other than water on the metal", "molecules": "Nb₂H₁₃NO₁₁", "free_energy_at_25_C_kJ_per_mol": {"ωB97M-V": -73.9, "PBE0-D3(BJ)": -51.3, "r²SCAN-D4": -76.4, "LC-ωPBE-D3(BJ)": -77.2, "ωB97M-V in C-PCM": -97.7}, "energy_without_thermal_terms_by_ωB97M-V_kJ_per_mol": -155.5, "centre": "Nb6", "centre's_charge": 1.8, "centre's_neighbours": [{"atoms": "Nb6–N5", "group": "NH₂(Nb), which leaves", "length_ang": 2.279, "bond_order": 0.39, "charge": -0.96, "hydrogen_bonds_accepted": 0}, {"atoms": "Nb6–O7", "group": "O", "length_ang": 1.736, "bond_order": 1.82, "charge": -0.7, "hydrogen_bonds_accepted": 0, "angle_from_the_leaving_atom": 95}, {"atoms": "Nb6–O8", "group": "OH", "length_ang": 1.968, "bond_order": 0.81, "charge": -0.84, "hydrogen_bonds_accepted": 0, "angle_from_the_leaving_atom": 164}, {"atoms": "Nb6–O9", "group": "OH", "length_ang": 2.059, "bond_order": 0.55, "charge": -0.83, "hydrogen_bonds_accepted": 2, "angle_from_the_leaving_atom": 78}, {"atoms": "Nb6–O11", "group": "OH(O)", "length_ang": 2.575, "bond_order": 0.14, "charge": -0.41, "hydrogen_bonds_accepted": 0, "angle_from_the_leaving_atom": 89}, {"atoms": "Nb6–O13", "group": "OH", "length_ang": 1.95, "bond_order": 0.84, "charge": -0.83, "hydrogen_bonds_accepted": 0, "angle_from_the_leaving_atom": 84}]}, {"point": "saddle 2", "what": "Between the two ends of its descents, H26 moves from O11 to O3.", "unstable_mode_per_cm": "154i", "that_mode_mostly_changes": ["O3–H26", "O11–H26"], "free_energy_at_25_C_kJ_per_mol": {"ωB97M-V": -68.1, "PBE0-D3(BJ)": -45.7, "r²SCAN-D4": -73.3, "LC-ωPBE-D3(BJ)": -72.0, "ωB97M-V in C-PCM": -92.9}, "energy_without_thermal_terms_by_ωB97M-V_kJ_per_mol": -142.4, "centre": "Nb6", "centre's_charge": 1.8, "centre's_neighbours": [{"atoms": "Nb6–N5", "group": "NH₂(Nb), which leaves", "length_ang": 2.205, "bond_order": 0.49, "charge": -0.96, "hydrogen_bonds_accepted": 0}, {"atoms": "Nb6–O7", "group": "OH", "length_ang": 1.985, "bond_order": 0.75, "charge": -0.82, "hydrogen_bonds_accepted": 1, "angle_from_the_leaving_atom": 149}, {"atoms": "Nb6–O8", "group": "OH", "length_ang": 1.925, "bond_order": 0.91, "charge": -0.8, "hydrogen_bonds_accepted": 0, "angle_from_the_leaving_atom": 93}, {"atoms": "Nb6–O9", "group": "O", "length_ang": 1.731, "bond_order": 1.87, "charge": -0.67, "hydrogen_bonds_accepted": 0, "angle_from_the_leaving_atom": 98}, {"atoms": "Nb6–O11", "group": "OH(O)", "length_ang": 2.249, "bond_order": 0.32, "charge": -0.43, "hydrogen_bonds_accepted": 0, "angle_from_the_leaving_atom": 72}, {"atoms": "Nb6–O13", "group": "OH₂", "length_ang": 2.426, "bond_order": 0.18, "charge": -0.76, "hydrogen_bonds_accepted": 0, "angle_from_the_leaving_atom": 86}], "other_changing_bonds": [{"atoms": "O3–H26", "length_ang": 1.298, "bond_order": 0.33}, {"atoms": "O11–H26", "length_ang": 1.123, "bond_order": 0.5}]}, {"point": "intermediate 2", "what": "an intermediate with the bond whole, and a new group other than water on the metal", "molecules": "Nb₂H₁₁NO₁₀ + H₂O", "free_energy_at_25_C_kJ_per_mol": {"ωB97M-V": -74.2, "PBE0-D3(BJ)": -57.2, "r²SCAN-D4": -83.3, "LC-ωPBE-D3(BJ)": -77.1, "ωB97M-V in C-PCM": -97.8}, "energy_without_thermal_terms_by_ωB97M-V_kJ_per_mol": -159.2, "centre": "Nb6", "centre's_charge": 1.81, "centre's_neighbours": [{"atoms": "Nb6–N5", "group": "NH₂(Nb), which leaves", "length_ang": 2.246, "bond_order": 0.44, "charge": -0.97, "hydrogen_bonds_accepted": 0}, {"atoms": "Nb6–O7", "group": "OH", "length_ang": 1.951, "bond_order": 0.85, "charge": -0.82, "hydrogen_bonds_accepted": 0, "angle_from_the_leaving_atom": 159}, {"atoms": "Nb6–O8", "group": "OH", "length_ang": 2.052, "bond_order": 0.55, "charge": -0.83, "hydrogen_bonds_accepted": 2, "angle_from_the_leaving_atom": 77}, {"atoms": "Nb6–O9", "group": "O", "length_ang": 1.736, "bond_order": 1.81, "charge": -0.7, "hydrogen_bonds_accepted": 0, "angle_from_the_leaving_atom": 98}, {"atoms": "Nb6–O11", "group": "O(O)", "length_ang": 1.99, "bond_order": 0.72, "charge": -0.47, "hydrogen_bonds_accepted": 0, "angle_from_the_leaving_atom": 84}]}, {"point": "saddle 3", "what": "Between the two ends of its descents, Nb6–O10 goes from 2.20 to 2.03 Å, Nb6–N5 breaks and H26 moves from O10 to O3.", "unstable_mode_per_cm": "552i", "that_mode_mostly_changes": ["O3–H26", "O10–H26"], "free_energy_at_25_C_kJ_per_mol": {"ωB97M-V": -66.6, "PBE0-D3(BJ)": -49.4, "r²SCAN-D4": -77.4, "LC-ωPBE-D3(BJ)": -67.3, "ωB97M-V in C-PCM": -95.7}, "energy_without_thermal_terms_by_ωB97M-V_kJ_per_mol": -134.3, "centre": "Nb6", "centre's_charge": 1.81, "centre's_neighbours": [{"atoms": "Nb6–N5", "group": "NH₂(Nb), which leaves", "length_ang": 2.588, "bond_order": 0.17, "charge": -0.95, "hydrogen_bonds_accepted": 0}, {"atoms": "Nb6–O7", "group": "OH", "length_ang": 1.991, "bond_order": 0.7, "charge": -0.84, "hydrogen_bonds_accepted": 1, "angle_from_the_leaving_atom": 76}, {"atoms": "Nb6–O8", "group": "OH", "length_ang": 1.958, "bond_order": 0.8, "charge": -0.85, "hydrogen_bonds_accepted": 0, "angle_from_the_leaving_atom": 75}, {"atoms": "Nb6–O9", "group": "O", "length_ang": 1.737, "bond_order": 1.82, "charge": -0.7, "hydrogen_bonds_accepted": 0, "angle_from_the_leaving_atom": 171}, {"atoms": "Nb6–O10", "group": "OH(O)", "length_ang": 2.123, "bond_order": 0.41, "charge": -0.44, "hydrogen_bonds_accepted": 0, "angle_from_the_leaving_atom": 88}, {"atoms": "Nb6–O11", "group": "O(O)", "length_ang": 2.007, "bond_order": 0.64, "charge": -0.5, "hydrogen_bonds_accepted": 0, "angle_from_the_leaving_atom": 84}], "other_changing_bonds": [{"atoms": "O3–H26", "length_ang": 1.224, "bond_order": 0.39}, {"atoms": "O10–H26", "length_ang": 1.182, "bond_order": 0.44}]}, {"point": "the products' complex", "molecules": "NbH₉NO₅⁺ + NbH₂O₅⁻ + H₂O", "free_energy_at_25_C_kJ_per_mol": {"ωB97M-V": -139.8, "PBE0-D3(BJ)": -131.0, "r²SCAN-D4": -156.4, "LC-ωPBE-D3(BJ)": -144.6, "ωB97M-V in C-PCM": -156.0}, "energy_without_thermal_terms_by_ωB97M-V_kJ_per_mol": -222.4, "centre": "Nb6", "centre's_charge": 1.86, "centre's_neighbours": [{"atoms": "Nb6–N5", "group": "NH₃(Nb), which leaves", "length_ang": 3.927, "bond_order": 0, "charge": -0.79, "hydrogen_bonds_accepted": 0}, {"atoms": "Nb6–O7", "group": "O", "length_ang": 1.76, "bond_order": 1.61, "charge": -0.76, "hydrogen_bonds_accepted": 1}, {"atoms": "Nb6–O8", "group": "OH", "length_ang": 1.931, "bond_order": 0.88, "charge": -0.82, "hydrogen_bonds_accepted": 0}, {"atoms": "Nb6–O9", "group": "OH", "length_ang": 1.974, "bond_order": 0.74, "charge": -0.84, "hydrogen_bonds_accepted": 1}, {"atoms": "Nb6–O10", "group": "O(O)", "length_ang": 1.99, "bond_order": 0.67, "charge": -0.5, "hydrogen_bonds_accepted": 1}, {"atoms": "Nb6–O11", "group": "O(O)", "length_ang": 2.009, "bond_order": 0.6, "charge": -0.49, "hydrogen_bonds_accepted": 1}]}], "barrier": {"at_25_C_kJ_per_mol": {"ωB97M-V": 7.5, "PBE0-D3(BJ)": 7.8, "r²SCAN-D4": 5.9, "LC-ωPBE-D3(BJ)": 9.9, "ωB97M-V in C-PCM": 4.9}, "range_over_the_methods_kJ_per_mol": 5.0, "by_ωB97M-V_it_runs": "from intermediate 2 to saddle 3", "its_parts_by_ωB97M-V_kJ_per_mol": {"energy_in_a_vacuum": 31.2, "the_continuum": -6.3, "zero_point_energy": -15.6, "thermal_enthalpy": 1.3, "minus_T_times_entropy": -3.1}, "the_same_rise_by_the_structures'_B3LYP-D4_kJ_per_mol": 11.2}, "rates": [{"celsius": 25, "barrier_by_ωB97M-V_kJ_per_mol": 7.5, "log10_of_the_rate_per_second_with_1_mol_per_L_of_etchant": {"ωB97M-V": 11.5, "PBE0-D3(BJ)": 11.4, "r²SCAN-D4": 11.8, "LC-ωPBE-D3(BJ)": 11.1, "ωB97M-V in C-PCM": 11.9}}, {"celsius": 80, "barrier_by_ωB97M-V_kJ_per_mol": 7.3, "log10_of_the_rate_per_second_with_1_mol_per_L_of_etchant": {"ωB97M-V": 11.8, "PBE0-D3(BJ)": 11.8, "r²SCAN-D4": 12.1, "LC-ωPBE-D3(BJ)": 11.4, "ωB97M-V in C-PCM": 12.1}}], "another_path": {"mechanism": "binding first: the metal takes a new group, beside its waters or in place of one, and the bond breaks afterwards", "points": ["the reactants' complex", "saddle 1", "intermediate 1", "saddle 2", "intermediate 2", {"point": "saddle 4", "what": "Between the two ends of its descents, Nb6–O10 goes from 2.21 to 2.05 Å and H26 moves from O10 to O3.", "unstable_mode_per_cm": "489i", "that_mode_mostly_changes": ["O3–H26", "O10–H26"], "free_energy_at_25_C_kJ_per_mol": {"ωB97M-V": -53.4, "PBE0-D3(BJ)": -51.1, "r²SCAN-D4": -76.7, "LC-ωPBE-D3(BJ)": -62.3, "ωB97M-V in C-PCM": -72.3}, "energy_without_thermal_terms_by_ωB97M-V_kJ_per_mol": -115.8, "centre": "Nb6", "centre's_charge": 1.88, "centre's_neighbours": [{"atoms": "Nb6–N5", "group": "NH₂(Nb), which leaves", "length_ang": 2.289, "bond_order": 0.4, "charge": -0.96, "hydrogen_bonds_accepted": 0}, {"atoms": "Nb6–O7", "group": "OH", "length_ang": 1.877, "bond_order": 1.06, "charge": -0.74, "hydrogen_bonds_accepted": 0, "angle_from_the_leaving_atom": 90}, {"atoms": "Nb6–O8", "group": "OH", "length_ang": 1.931, "bond_order": 0.91, "charge": -0.79, "hydrogen_bonds_accepted": 0, "angle_from_the_leaving_atom": 171}, {"atoms": "Nb6–O9", "group": "OH", "length_ang": 1.884, "bond_order": 1.03, "charge": -0.76, "hydrogen_bonds_accepted": 0, "angle_from_the_leaving_atom": 83}, {"atoms": "Nb6–O10", "group": "OH(O)", "length_ang": 2.155, "bond_order": 0.38, "charge": -0.42, "hydrogen_bonds_accepted": 0, "angle_from_the_leaving_atom": 80}, {"atoms": "Nb6–O11", "group": "O(O)", "length_ang": 1.989, "bond_order": 0.7, "charge": -0.47, "hydrogen_bonds_accepted": 0, "angle_from_the_leaving_atom": 82}], "other_changing_bonds": [{"atoms": "O3–H26", "length_ang": 1.263, "bond_order": 0.37}, {"atoms": "O10–H26", "length_ang": 1.158, "bond_order": 0.46}]}, {"point": "intermediate 3", "what": "an intermediate with the bond whole, and a new group other than water on the metal", "molecules": "Nb₂H₁₃NO₁₁", "free_energy_at_25_C_kJ_per_mol": {"ωB97M-V": -110.7, "PBE0-D3(BJ)": -87.4, "r²SCAN-D4": -120.6, "LC-ωPBE-D3(BJ)": -112.7, "ωB97M-V in C-PCM": -132.9}, "energy_without_thermal_terms_by_ωB97M-V_kJ_per_mol": -193.5, "centre": "Nb6", "centre's_charge": 1.73, "centre's_neighbours": [{"atoms": "Nb6–N5", "group": "NH₂(Nb), which leaves", "length_ang": 2.219, "bond_order": 0.49, "charge": -0.94, "hydrogen_bonds_accepted": 0}, {"atoms": "Nb6–O7", "group": "OH", "length_ang": 2.056, "bond_order": 0.57, "charge": -0.84, "hydrogen_bonds_accepted": 1, "angle_from_the_leaving_atom": 80}, {"atoms": "Nb6–O8", "group": "O", "length_ang": 1.757, "bond_order": 1.67, "charge": -0.72, "hydrogen_bonds_accepted": 1, "angle_from_the_leaving_atom": 95}, {"atoms": "Nb6–O9", "group": "OH₂", "length_ang": 2.445, "bond_order": 0.17, "charge": -0.74, "hydrogen_bonds_accepted": 0, "angle_from_the_leaving_atom": 86}, {"atoms": "Nb6–O10", "group": "O(O)", "length_ang": 2.002, "bond_order": 0.69, "charge": -0.5, "hydrogen_bonds_accepted": 0, "angle_from_the_leaving_atom": 79}, {"atoms": "Nb6–O11", "group": "O(O)", "length_ang": 1.986, "bond_order": 0.74, "charge": -0.48, "hydrogen_bonds_accepted": 0, "angle_from_the_leaving_atom": 122}, {"atoms": "Nb6–O12", "group": "OH₂", "length_ang": 2.26, "bond_order": 0.29, "charge": -0.69, "hydrogen_bonds_accepted": 0, "angle_from_the_leaving_atom": 156}]}, {"point": "saddle 5", "what": "Between the two ends of its descents, Nb6–N5 breaks.", "unstable_mode_per_cm": "69i", "that_mode_mostly_changes": ["N5–Nb6"], "free_energy_at_25_C_kJ_per_mol": {"ωB97M-V": -67.2, "PBE0-D3(BJ)": -47.7, "r²SCAN-D4": -82.8, "LC-ωPBE-D3(BJ)": -65.4, "ωB97M-V in C-PCM": -96.6}, "energy_without_thermal_terms_by_ωB97M-V_kJ_per_mol": -138.0, "centre": "Nb6", "centre's_charge": 1.88, "centre's_neighbours": [{"atoms": "Nb6–N5", "group": "NH₂(Nb), which leaves", "length_ang": 3.224, "bond_order": 0.06, "charge": -0.91, "hydrogen_bonds_accepted": 0}, {"atoms": "Nb6–O7", "group": "OH", "length_ang": 1.954, "bond_order": 0.82, "charge": -0.83, "hydrogen_bonds_accepted": 0, "angle_from_the_leaving_atom": 69}, {"atoms": "Nb6–O8", "group": "OH", "length_ang": 1.917, "bond_order": 0.92, "charge": -0.78, "hydrogen_bonds_accepted": 0, "angle_from_the_leaving_atom": 72}, {"atoms": "Nb6–O9", "group": "OH₂", "length_ang": 2.238, "bond_order": 0.32, "charge": -0.73, "hydrogen_bonds_accepted": 0, "angle_from_the_leaving_atom": 84}, {"atoms": "Nb6–O10", "group": "O(O)", "length_ang": 1.945, "bond_order": 0.82, "charge": -0.43, "hydrogen_bonds_accepted": 0, "angle_from_the_leaving_atom": 153}, {"atoms": "Nb6–O11", "group": "O(O)", "length_ang": 1.95, "bond_order": 0.81, "charge": -0.44, "hydrogen_bonds_accepted": 0, "angle_from_the_leaving_atom": 163}, {"atoms": "Nb6–O12", "group": "OH", "length_ang": 1.971, "bond_order": 0.76, "charge": -0.81, "hydrogen_bonds_accepted": 1, "angle_from_the_leaving_atom": 71}]}, "the products' complex"], "barrier_at_25_C_kJ_per_mol": {"ωB97M-V": 43.5, "PBE0-D3(BJ)": 39.7, "r²SCAN-D4": 37.8, "LC-ωPBE-D3(BJ)": 47.3, "ωB97M-V in C-PCM": 36.3}}, "net_reaction": {"about": "That bond's reaction with the neutral reagent, between separate molecules in the continuum with no explicit water, each at 1 mol/L but for water, which is pure. The form of [NH2][Nb](=[O])([OH])[OH] that is used has NH₃(Nb) and O(Nb) in place of the named form's NH₂(Nb) and OH(Nb), since none was found that is clearly lower by ωB97M-V. Against eight measured equilibria, ωB97M-V's net reactions are 28 kJ/mol (109%) too favourable for the four in which HF replaces a borate's OH, and 6 (47%) off on average for the rest.", "smiles": "OO + [O]=[Nb]([OH])([OH])[NH][Nb](=[O])([OH])[OH] >> [NH2][Nb](=[O])([OH])[OH] + [O]=[Nb]([OH])([OH])[O]O", "free_energy_at_25_C_kJ_per_mol": {"ωB97M-V": -48.9, "PBE0-D3(BJ)": -46.6, "r²SCAN-D4": -59.7, "LC-ωPBE-D3(BJ)": -49.8, "CCSD(T)": -61.1, "ωB97M-V in C-PCM": -39.7}, "energy_without_thermal_terms_by_ωB97M-V_kJ_per_mol": -50.7}, "starts_in_the_search": 8270, "series": ["MO(OH)₂–NHMO(OH)₂, in which what changes is the element M", "NbO(OH)₂–NHNbO(OH)₂ with each etchant"], "structures_ang": {"the separate cluster": ["O 1.255 1.457 -1.244", "Nb 1.661 0.657 0.233", "O 3.178 -0.503 0.009", "O 2.022 1.914 1.643", "N 0.037 -0.434 0.694", "Nb -1.752 -0.740 -0.168", "O -1.504 -1.482 -1.926", "O -2.615 -1.841 0.848", "O -2.686 0.937 -0.311", "H 3.634 -0.669 -0.832", "H 1.944 2.879 1.566", "H 0.176 -0.955 1.574", "H -1.819 -2.357 -2.205", "H -3.532 1.138 0.121"], "the reactants' complex": ["O -0.843 -0.037 -2.169", "Nb 1.129 -0.320 -1.792", "O 1.906 0.071 -3.286", "O 0.822 -2.248 -1.567", "N 0.627 1.494 -0.638", "Nb -0.313 1.546 1.399", "O -1.627 2.816 0.746", "O -1.252 0.746 2.906", "O 0.829 2.593 2.170", "O -0.017 -2.652 0.945", "O -1.453 -2.618 0.842", "O 1.001 -0.238 1.610", "O -1.792 0.011 0.231", "O 2.628 -0.341 -0.472", "H -1.634 -1.656 0.664", "H 1.305 -2.900 -2.098", "H 1.496 2.027 -0.524", "H 0.565 -1.122 1.473", "H 0.288 -2.641 -0.008", "H -2.724 0.264 0.325", "H 1.777 -0.254 0.983", "H 0.021 2.077 -1.222", "H -1.802 -0.046 2.800", "H -1.474 3.771 0.821", "H -1.593 -0.018 -0.759", "H -1.221 -0.623 -2.844", "H 3.354 0.299 -0.537"], "saddle 1": ["O -1.458 -0.724 -1.143", "Nb -1.068 -1.274 0.463", "O -2.493 -0.506 1.517", "O -1.548 -3.152 0.344", "N 0.330 0.285 1.110", "Nb 1.316 1.802 -0.231", "O -0.454 2.665 -0.220", "O 1.976 2.607 -1.886", "O 2.312 2.565 0.962", "O -1.484 2.139 -2.622", "O -0.463 1.129 -2.755", "O -0.368 -2.006 2.705", "O 2.178 0.045 -0.792", "O 0.966 -2.037 -0.035", "H -3.140 0.111 1.141", "H -1.220 -3.816 0.970", "H -0.183 0.843 1.801", "H 1.552 2.302 -2.706", "H -0.701 3.327 0.443", "H -1.264 2.512 -1.726", "H 0.547 -2.326 2.765", "H 1.090 -0.153 1.640", "H -0.908 -2.712 3.093", "H 2.793 0.077 -1.539", "H 1.553 -1.290 -0.420", "H -0.841 0.372 -2.228", "H 0.982 -2.785 -0.652"], "intermediate 1": ["O -0.145 -2.878 1.484", "Nb -0.918 -1.534 0.335", "O -0.116 -1.930 -1.169", "O -2.718 -2.182 -0.007", "N 0.443 0.008 1.061", "Nb 1.878 1.333 -0.114", "O 2.330 2.325 1.237", "O 2.796 2.345 -1.531", "O 0.048 2.017 -0.765", "O 0.337 0.689 -3.050", "O 1.299 -0.007 -2.236", "O -1.845 0.393 -0.226", "O 3.071 -0.201 0.039", "O -2.034 -0.916 2.437", "H -0.088 2.977 -0.750", "H -3.494 -1.888 0.494", "H -0.101 0.671 1.623", "H 2.668 2.104 -2.461", "H -0.369 -2.963 2.424", "H 0.001 1.351 -2.389", "H -1.183 1.127 -0.471", "H 1.051 -0.468 1.734", "H -2.522 0.348 -0.920", "H 2.926 -1.036 -0.433", "H -2.633 -0.156 2.367", "H 0.786 -0.807 -1.913", "H -1.467 -0.724 3.200"], "saddle 2": ["O -0.773 -2.405 -0.382", "Nb 0.674 -1.587 -0.931", "O -0.148 0.137 -1.770", "O 0.878 -2.268 -2.750", "N 0.796 -0.151 0.796", "Nb -0.812 0.962 1.816", "O -2.436 2.098 1.705", "O -1.187 -0.482 3.033", "O 0.188 2.029 2.743", "O -1.438 2.869 -0.655", "O -0.455 1.929 -0.183", "O 2.678 -0.303 -1.580", "O -2.348 -0.392 0.515", "O 2.039 -2.645 -0.036", "H 0.195 0.417 -2.632", "H 1.522 -1.891 -3.369", "H 1.214 -0.696 1.559", "H 3.438 -0.311 -0.977", "H -2.066 2.862 0.109", "H -2.687 0.042 -0.284", "H 2.523 0.633 -1.784", "H 1.517 0.536 0.553", "H -0.765 -0.533 3.906", "H -3.257 1.661 1.428", "H -1.928 -1.227 0.194", "H -0.348 1.154 -0.989", "H 2.986 -2.440 -0.033"], "intermediate 2": ["O -3.149 1.198 0.586", "Nb -1.945 0.362 -0.335", "O -2.299 -1.516 0.121", "O -0.114 -0.298 -1.615", "N -0.320 0.308 1.192", "Nb 1.394 -1.087 1.593", "O 2.776 -2.419 1.242", "O 2.002 -0.098 -0.099", "O 1.995 -0.303 3.021", "O -0.142 -2.822 0.794", "O -0.035 -2.346 2.172", "O -2.754 0.434 -2.105", "O 1.623 2.512 -0.653", "O -0.977 2.327 -0.789", "H -3.017 -1.743 0.734", "H 0.778 -0.239 -1.162", "H 0.110 1.238 1.204", "H 2.854 -0.405 -0.446", "H 2.782 -2.955 0.433", "H 2.065 2.710 -1.493", "H 0.030 2.430 -0.792", "H -0.852 0.266 2.069", "H -2.322 0.146 -2.924", "H 1.858 1.568 -0.444", "H -0.003 0.060 -2.508", "H -1.009 -2.404 0.492", "H -1.330 3.078 -0.285"], "saddle 3": ["O -1.855 1.788 1.566", "Nb -1.038 1.195 0.160", "O -1.268 -0.831 0.514", "O 0.214 0.294 -1.678", "N 0.886 1.317 0.890", "Nb 2.386 -0.705 1.492", "O 2.387 -0.662 -0.499", "O 3.245 0.838 2.335", "O 3.583 -1.931 1.781", "O 0.622 -1.885 1.566", "O 0.920 -1.131 2.795", "O -2.788 0.620 -1.179", "O -2.583 -2.024 -1.616", "O -1.084 2.736 -1.030", "H -1.617 -1.431 -0.181", "H 1.067 -0.109 -1.348", "H 1.549 1.709 0.216", "H 4.083 0.696 2.802", "H 2.929 -1.323 -0.958", "H -2.120 -2.338 -2.409", "H -2.843 -0.323 -1.480", "H 0.971 1.860 1.751", "H -2.897 1.180 -1.964", "H -3.333 -2.628 -1.493", "H 0.465 0.937 -2.359", "H -0.327 -1.382 1.071", "H -1.554 3.536 -0.747"], "the products' complex": ["O 1.469 -0.567 3.466", "Nb 0.403 0.639 2.386", "O -0.589 1.465 0.639", "O -1.383 0.434 3.112", "N 2.082 0.584 0.836", "Nb 0.303 0.021 -2.619", "O 0.398 1.578 -1.805", "O 1.054 0.194 -4.389", "O -1.643 -0.206 -2.859", "O 1.640 -1.126 -1.692", "O 0.262 -1.582 -1.408", "O 0.929 2.148 3.060", "O -2.776 0.392 -0.368", "O -0.065 -1.373 1.208", "H -0.125 1.609 -0.234", "H -1.997 -0.251 2.805", "H 1.970 -0.090 0.065", "H 1.216 -0.569 -4.968", "H 1.436 -1.521 3.288", "H -3.017 -0.462 0.023", "H 2.962 0.354 1.307", "H 2.220 1.499 0.397", "H -1.984 -1.103 -3.010", "H -2.438 0.172 -1.270", "H 0.010 -1.439 0.212", "H -1.457 1.033 0.368", "H -0.882 -1.833 1.450"], "saddle 4": ["O -3.512 0.235 -0.775", "Nb -1.807 0.088 -1.034", "O -1.488 -1.963 -0.730", "O -1.354 -0.319 -2.921", "N -0.783 0.073 0.890", "Nb 1.478 -0.280 0.925", "O 1.654 0.689 -0.674", "O 3.318 -0.821 1.143", "O 1.435 0.988 2.317", "O 0.849 -2.053 -0.127", "O 0.886 -2.134 1.335", "O -0.431 2.604 3.312", "O 1.337 -0.184 -3.128", "O -1.151 1.907 -1.141", "H -2.024 -2.380 -0.036", "H -1.805 -1.045 -3.380", "H -0.953 0.984 1.327", "H 3.667 -1.531 1.704", "H 0.744 1.600 2.699", "H 1.709 -1.073 -3.229", "H -0.828 3.148 2.613", "H -1.210 -0.616 1.515", "H -1.171 2.085 3.668", "H 0.353 -0.305 -3.155", "H 1.548 0.340 -1.616", "H -0.273 -2.094 -0.413", "H -0.190 2.058 -1.089"], "intermediate 3": ["O 1.560 -1.467 3.062", "Nb 1.773 -1.168 1.365", "O 1.611 -2.977 0.687", "O 3.690 -0.772 1.357", "N -0.377 -0.821 0.914", "Nb -1.385 0.025 -0.873", "O -0.232 1.638 -0.330", "O -0.307 -0.745 -2.028", "O -2.800 1.247 0.703", "O -2.663 -1.434 -0.377", "O -3.181 -0.597 -1.449", "O -2.099 1.652 -2.270", "O 2.137 -0.779 -1.001", "O 1.553 1.016 1.319", "H 1.684 -3.141 -0.267", "H 4.132 -0.363 0.597", "H -0.793 -1.742 1.081", "H 2.372 1.516 1.178", "H -2.355 1.660 1.460", "H 2.556 0.070 -1.209", "H -2.665 1.385 -3.014", "H -0.725 -0.245 1.689", "H -1.410 2.229 -2.639", "H 1.281 -0.782 -1.508", "H -0.662 2.490 -0.171", "H -3.538 0.741 1.078", "H 0.842 1.366 0.646"], "saddle 5": ["O -2.626 -1.605 -1.343", "Nb -1.127 -1.595 -0.471", "O -1.668 -0.370 1.068", "O -0.253 -3.299 -0.979", "N -0.114 -0.310 -1.611", "Nb 0.927 2.384 -0.176", "O 1.582 2.281 -2.014", "O -0.899 2.658 -0.689", "O -0.105 1.544 1.623", "O 1.873 4.082 -0.148", "O 1.310 3.750 1.162", "O 2.103 0.893 0.354", "O -1.825 -3.070 1.222", "O 0.887 -1.466 0.826", "H -2.606 -0.137 1.136", "H -0.783 -3.991 -1.403", "H -0.503 0.168 -2.422", "H -1.645 2.091 -0.432", "H 0.500 1.222 2.309", "H -1.897 -2.682 2.109", "H 1.391 -0.615 0.711", "H 0.904 -0.294 -1.654", "H 2.868 0.753 -0.228", "H -1.305 -3.884 1.320", "H 2.246 2.898 -2.356", "H -0.755 0.771 1.425", "H 1.523 -2.179 0.661"]}, "run_times": ["search by a learned potential (OrbMol-v2) plus a model of solvation (27 atoms): 715 s on 32 vCPUs (AMD EPYC).", "convergence of saddles, with the descents to their ends, by B3LYP-D4 in C-PCM water, in PySCF, 13 runs (27 atoms): 383 to 1,432 s each on 16 vCPUs (AMD EPYC, Intel Xeon).", "relaxation of the lowest candidates by B3LYP-D4 in C-PCM water, in PySCF, 16 runs (27 atoms): 130 to 991 s each on 16 vCPUs (AMD EPYC, Intel Xeon).", "search by a learned potential (OrbMol-v2) plus a model of solvation, 7 runs (9 to 27 atoms): 18 to 2,266 s each on 16 vCPUs (AMD EPYC, Intel Xeon).", "vibrations by B3LYP-D4 in C-PCM water, in PySCF, 10 runs (27 atoms): 663 to 1,463 s each on 32 vCPUs (AMD EPYC).", "def2-TZVPD single points in PySCF, in four functionals in SMD water, and in ωB97M-V also in C-PCM and a vacuum, 22 runs (27 atoms): 781 to 1,421 s each on 8 vCPUs (AMD EPYC, Intel Xeon).", "relaxation of the lowest candidates by B3LYP-D4 in C-PCM water, in PySCF (14 atoms): 375 s on 8 vCPUs (Intel Xeon).", "vibrations by B3LYP-D4 in C-PCM water, in PySCF (14 atoms): 229 s on 16 vCPUs (AMD EPYC).", "relaxation of the lowest candidates by B3LYP-D4 in C-PCM water, in PySCF, 5 runs (4 to 13 atoms): 19 to 222 s each on 4 vCPUs (AMD EPYC).", "vibrations by B3LYP-D4 in C-PCM water, in PySCF, 5 runs (4 to 13 atoms): 13 to 184 s each on 4 vCPUs (AMD EPYC, Intel Xeon).", "search by a learned potential (OrbMol-v2) plus a model of solvation, 3 runs (4 to 9 atoms): 60 to 217 s each on 4 vCPUs (AMD EPYC).", "def2-TZVPD single points in PySCF, in four functionals in SMD water, and in ωB97M-V also in C-PCM and a vacuum, 6 runs (4 to 14 atoms): 22 to 562 s each on 4 vCPUs (AMD EPYC, Intel Xeon)."]}